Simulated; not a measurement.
{"material": "amorphous As₂₉Sb₂₂Se₃₀Te₁₉", "nominal_atomic_percent": {"As": 29.0, "Sb": 22.0, "Se": 30.0, "Te": 19.0}, "how_its_cells_were_made": "A learned potential (a NEP) cooled 6 melts of about 100 atoms (starting temperature 1200 K) at 0.7 to 2.1 K/ps, under 0.3 GPa, and another, PET-MAD, annealed them. VASP, in r²SCAN+rVV10 without spin, then relaxed each glass's atoms and volume at 0 K. The melts were cooled under a load, which was chosen to bring six trial glasses near their measured densities. So fast a quench leaves more disorder than a real glass has, and the composition may really crystallise or unmix.", "cell": "Number 3 of 6. One cell's values scatter about the glass's.", "atoms_in_the_cell": {"As": 28, "Sb": 22, "Se": 30, "Te": 19}, "structure": {"method": "A learned potential's quench, last relaxed in r²SCAN+rVV10 by our DFT code.", "cubic_cell_side_angstrom": 14.395, "positions_angstrom": {"As": [[0.18, 8.98, 9.31], [0.87, 6.82, 12.08], [3.23, 11.31, 4.87], [13.28, 2.74, 10.09], [14.31, 4.73, 9.01], [10.38, 10.22, 0.79], [3.53, 0.18, 2.74], [6.97, 3.27, 10.42], [1.86, 8.92, 11.17], [6.86, 8.45, 11.21], [0.56, 3.52, 6.89], [1.2, 10.4, 3.72], [2.05, 2.06, 3.5], [2.11, 13.25, 1.17], [8.97, 11.21, 2.7], [4.28, 11.49, 11.48], [7.34, 3.94, 8.01], [8.93, 7.94, 12.52], [9.86, 7.21, 2.98], [3.04, 10.94, 1.38], [0.85, 10.5, 12.8], [2.52, 13.68, 4.81], [8.2, 5.52, 12.78], [6.22, 5.44, 11.26], [0.68, 12.83, 3.18], [6.34, 2.19, 6.63], [4.82, 11.51, 3.0], [10.35, 8.42, 9.54]], "Sb": [[11.27, 11.99, 3.88], [12.42, 2.54, 13.95], [8.03, 3.16, 4.62], [5.28, 0.32, 9.11], [8.92, 14.32, 6.61], [12.72, 7.25, 6.38], [6.62, 11.6, 7.42], [7.24, 3.41, 0.66], [4.29, 5.35, 13.13], [3.39, 8.55, 6.74], [4.96, 5.07, 3.38], [11.52, 11.48, 8.0], [5.16, 6.44, 7.56], [13.96, 13.45, 12.86], [10.54, 5.76, 0.73], [14.18, 9.06, 0.47], [12.79, 3.7, 3.47], [7.24, 12.93, 13.77], [6.02, 9.11, 3.36], [1.33, 1.94, 10.91], [13.09, 0.29, 5.92], [10.35, 14.19, 0.19]], "Se": [[11.78, 0.41, 12.23], [11.52, 8.87, 2.9], [9.44, 2.94, 7.83], [4.22, 3.14, 6.06], [9.5, 11.69, 6.36], [4.44, 8.4, 9.16], [7.99, 7.95, 9.14], [10.95, 0.21, 4.16], [8.2, 13.35, 1.98], [6.24, 9.25, 5.95], [9.66, 3.52, 1.88], [14.25, 1.35, 2.88], [12.16, 5.58, 8.31], [1.15, 7.34, 7.82], [6.28, 5.84, 1.23], [7.2, 5.6, 4.84], [0.72, 13.81, 10.58], [6.63, 13.19, 5.4], [12.65, 2.85, 6.28], [8.26, 0.9, 13.3], [7.79, 13.89, 9.07], [13.18, 11.09, 11.79], [13.0, 5.08, 1.09], [10.53, 8.59, 7.12], [2.45, 5.15, 11.23], [10.13, 10.79, 10.07], [6.28, 2.27, 2.85], [8.33, 8.75, 0.28], [9.72, 11.99, 13.31], [4.21, 12.54, 8.28]], "Te": [[1.16, 11.12, 8.14], [10.8, 5.63, 4.85], [4.82, 10.47, 13.87], [4.72, 14.08, 11.94], [4.26, 2.7, 14.06], [2.33, 4.06, 1.75], [1.21, 1.18, 7.82], [12.69, 12.06, 1.33], [12.09, 8.11, 13.32], [6.87, 11.1, 11.01], [0.75, 1.9, 13.78], [3.5, 4.23, 8.31], [9.43, 4.14, 10.84], [1.93, 7.19, 0.07], [3.62, 7.65, 3.32], [12.62, 4.48, 11.95], [14.02, 10.86, 5.86], [11.53, 14.32, 8.37], [0.68, 5.29, 3.95]]}}, "density": {"method": "The volume that VASP's r²SCAN+rVV10 gave after the learned potential's quench.", "known_error": "It was about 4% under the measured density in 32 chalcogenide glasses and films.", "g_per_cm3": 5.33}, "thermal_conductivity": {"method": "Calculated by the harmonic theory of Allen and Feldman, in r²SCAN+rVV10 without spin, by our plane-wave PAW DFT code. That relaxed the cell's atoms again at its volume, to 0.003 eV/Å, and found its force constants by perturbation theory, at 300 eV and Γ. They were interpolated to 4×4×4 wavevectors. The long-ranged forces of the Born charges are left out in this cell, where the filled and empty levels at that k-point, which may be a defect's, lie within 0.5 eV, and the levels there are smeared by 0.05 eV. A mode's diffusivity sums its couplings to the others by the heat flux, and we gave that sum's delta function a Gaussian's standard deviation of 0.33 meV, which is four spacings of the lower half of the modes. The modes have Bose–Einstein statistics, and the structure is frozen at every temperature. Anharmonicity, the long free paths of sound waves, any electrons' heat and a film's interfaces are left out.", "known_error": "It usually reads low, and it failed its check on changes. For about 35 chalcogenide glasses and films at room temperature, it gave a median of about 0.75 of the measured value, and 0.6 to 1.15 for eight in ten. Most bulk selenides read about 0.7, as did Ge₂Sb₂Te₅, the best-measured film, while one laboratory's films and two Te-rich glasses mostly read high. It followed the changes among bulk Ge–Ga–Se glasses, but among like tellurides it did worse than assuming none. Other temperatures are unchecked, and many such glasses soften or crystallise below 600 K.", "at_300_k_w_per_m_k": 0.159, "along_x_y_and_z_at_300_k_w_per_m_k": [0.153, 0.162, 0.163], "by_temperature_w_per_m_k": {"100 K": 0.147, "150 K": 0.155, "200 K": 0.157, "250 K": 0.159, "300 K": 0.159, "400 K": 0.16, "500 K": 0.161, "600 K": 0.161}}, "notes_on_the_results": {"remarks": ["1 of the 6 melts showed Bragg peaks at first, and ended amorphous only when cooled again, faster."]}, "run_times": ["r²SCAN+rVV10 relaxation, perturbation theory and Allen–Feldman sums in our DFT code (99 atoms): 1,069 s on 16 vCPUs (AMD EPYC)."]}